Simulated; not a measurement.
{"material": "amorphous Be₀.₅Lu₀.₅O₁.₀₇N₀.₁₂ on GaN", "family": "amorphous insulators on GaN and silicon carbide", "design": {"channel": "GaN", "host": "Lu", "guest": "Be", "share": 0.5, "nitrogen": 0.1}, "what": "one cell of amorphous Be₀.₅Lu₀.₅O₁.₀₇N₀.₁₂", "formula": "Be27Lu27N7O57", "method": "Quenched from the melt with the learned potential PET-MAD, which also gave the vibrations, and relaxed with its cell in r²SCAN (our DFT code). The gap with vibrations is from one snapshot, so its difference from the gap at rest is noisy. A gap is at Γ. It passes over one filled level for every 20 anions, and up to as many empty ones that are spread over fewer than ten atoms. The optical permittivity is from r²SCAN in VASP.", "check_against_measurements": {"summary": "Barriers for holes were compared with 18 photoemission values from three groups, mostly of simple oxides on GaN. A change of insulator within one group's values was 0.63 eV off, against 1.03 eV for predicting no change, but among the metal oxides alone it was hardly better than predicting no change. Barriers for electrons failed the same check (1.6 eV off, no better than no change), and oxynitrides, the interface's own dipole and the other properties are unchecked.", "properties": {"barrier for holes": {"bar": "missed, with an error in a change of 0.63 eV, where 0.5 was allowed and predicting no change gives 1.03", "least_change_taken_as_resolved": "0.65 eV"}}, "failed": {"barrier for electrons": "an error in a change of 1.63 eV, against a bar of 0.50 and 1.60 for predicting no change"}}, "known_limit": "Against 12 measured cases on GaN and SiC, ten of this method's conduction edges were within about 0.8 eV, as often high as low. MgO's was about 3 eV too low, and that of an oxide of Al and Ti 1.5 eV too high. So a change in the barrier for electrons between insulators was no better than predicting none.", "caveats": ["By our own rule, a cell is partly crystallised if its cations' strongest Bragg peak is over half a perfect crystal's. Glassy ones have 0.15 to 0.4 of it, and some lie between.", "The hybrid's gaps of these glasses can miss those of real films by about 2 eV either way. Silica's is 9.9 eV against a measured 8.9 (Afanas'ev and Stesmans, 2000), and MgO's barriers on GaN are 2.3 eV for holes and 0.1 for electrons, against a measured 1.2 and 2.8 (Supardan and colleagues, 2019)."], "quench_ps": 15.0, "partly_crystallised": false, "density_g_cm3": 7.423, "optical_permittivity_zz": 3.625, "gap_ev": {"r2scan": 3.695, "hse06": 4.604, "dielectric_dependent_pbe0": 5.548, "dielectric_dependent_pbe0_with_vibrations": 5.288}, "cations": {"Be": {"anions_around": 3.481, "median_bond_angstrom": 1.612}, "Lu": {"anions_around": 6.593, "median_bond_angstrom": 2.264}}, "largest_force_left_ev_angstrom": 0.028, "structure_from_learned_potential": {"lattice_angstrom": [[11.015, 0.0, 0.0], [0.0, 11.015, 0.0], [0.0, 0.0, 11.015]], "sites_fractional": [["Lu", 0.4292, 0.8933, 0.442], ["Be", 0.0655, 0.6285, 0.4257], ["Lu", 0.5814, 0.0865, 0.1437], ["Be", 0.2021, 0.8593, 0.1127], ["Lu", 0.1607, 0.4862, 0.8111], ["O", 0.4532, 0.7146, 0.924], ["O", 0.155, 0.6846, 0.5349], ["O", 0.183, 0.8454, 0.9722], ["Lu", 0.6865, 0.3749, 0.5639], ["Lu", 0.8954, 0.1161, 0.7385], ["O", 0.6616, 0.7742, 0.6101], ["Be", 0.5815, 0.6727, 0.2596], ["O", 0.0854, 0.4855, 0.4157], ["N", 0.5365, 0.2333, 0.4764], ["Lu", 0.6723, 0.433, 0.1071], ["Be", 0.2711, 0.6934, 0.2694], ["O", 0.9093, 0.7628, 0.0636], ["Be", 0.5377, 0.1011, 0.4082], ["N", 0.2242, 0.9325, 0.429], ["Lu", 0.4744, 0.5245, 0.8147], ["O", 0.0927, 0.1293, 0.7856], ["O", 0.4376, 0.6728, 0.6746], ["O", 0.489, 0.1733, 0.9699], ["Lu", 0.6694, 0.9513, 0.6785], ["O", 0.1535, 0.313, 0.9126], ["O", 0.4696, 0.9445, 0.0295], ["Lu", 0.8326, 0.6868, 0.5841], ["O", 0.7134, 0.4208, 0.3661], ["Lu", 0.4804, 0.3505, 0.337], ["N", 0.7421, 0.1871, 0.6266], ["O", 0.3405, 0.2914, 0.2032], ["Lu", 0.4193, 0.6118, 0.0869], ["Lu", 0.6315, 0.2201, 0.8358], ["O", 0.3143, 0.7916, 0.1651], ["O", 0.5419, 0.5344, 0.2385], ["O", 0.1183, 0.2081, 0.3222], ["O", 0.5866, 0.0081, 0.508], ["O", 0.327, 0.4493, 0.7076], ["Be", 0.4282, 0.0111, 0.7293], ["Lu", 0.109, 0.2501, 0.5186], ["O", 0.2623, 0.5194, 0.9828], ["Lu", 0.3433, 0.5666, 0.5368], ["Lu", 0.9143, 0.4517, 0.3283], ["Be", 0.6166, 0.5345, 0.3817], ["Be", 0.7907, 0.6497, 0.3294], ["Lu", 0.9226, 0.1083, 0.2388], ["Be", 0.5767, 0.6981, 0.683], ["Be", 0.3913, 0.0583, 0.9651], ["Lu", 0.8141, 0.9391, 0.9846], ["O", 0.3088, 0.3727, 0.4574], ["O", 0.3587, 0.927, 0.6257], ["O", 0.5384, 0.7623, 0.1714], ["O", 0.1339, 0.7161, 0.3152], ["Be", 0.943, 0.4125, 0.6078], ["O", 0.765, 0.0177, 0.1525], ["O", 0.7415, 0.3429, 0.9536], ["Be", 0.0666, 0.2719, 0.8005], ["Be", 0.1833, 0.5186, 0.098], ["O", 0.2714, 0.5597, 0.2088], ["O", 0.1856, 0.6781, 0.7766], ["O", 0.5242, 0.4956, 0.4828], ["O", 0.9667, 0.9473, 0.3783], ["Be", 0.5358, 0.8531, 0.925], ["Be", 0.1143, 0.7372, 0.661], ["O", 0.7918, 0.1725, 0.3703], ["Be", 0.8465, 0.1974, 0.502], ["Be", 0.9361, 0.9865, 0.5117], ["N", 0.4615, 0.0369, 0.2956], ["O", 0.6154, 0.2689, 0.2093], ["O", 0.9673, 0.9244, 0.8565], ["O", 0.9157, 0.3312, 0.4925], ["Lu", 0.3391, 0.3033, 0.0117], ["O", 0.5655, 0.3724, 0.7276], ["Lu", 0.033, 0.7337, 0.9027], ["O", 0.6619, 0.6716, 0.373], ["Be", 0.7373, 0.2791, 0.2933], ["Be", 0.6698, 0.6857, 0.9057], ["N", 0.913, 0.6636, 0.403], ["Lu", 0.3278, 0.8104, 0.7979], ["Lu", 0.9725, 0.793, 0.2508], ["O", 0.9728, 0.7328, 0.7124], ["O", 0.8133, 0.587, 0.2024], ["Be", 0.2252, 0.9438, 0.5757], ["O", 0.2808, 0.1079, 0.0517], ["Be", 0.1091, 0.9501, 0.3446], ["Be", 0.4416, 0.8549, 0.1392], ["O", 0.9737, 0.1343, 0.0476], ["Be", 0.2096, 0.7764, 0.431], ["N", 0.8304, 0.4986, 0.639], ["Be", 0.2217, 0.103, 0.7407], ["O", 0.7367, 0.5943, 0.9884], ["O", 0.8515, 0.3169, 0.1944], ["O", 0.1277, 0.8903, 0.6676], ["O", 0.5103, 0.9074, 0.7932], ["Be", 0.8245, 0.6503, 0.0794], ["O", 0.9866, 0.5384, 0.9073], ["O", 0.5119, 0.1248, 0.6998], ["Lu", 0.1972, 0.3915, 0.2941], ["O", 0.075, 0.442, 0.1456], ["O", 0.4938, 0.446, 0.9998], ["O", 0.6438, 0.6191, 0.7845], ["O", 0.9259, 0.289, 0.829], ["Lu", 0.271, 0.0939, 0.2471], ["O", 0.3471, 0.7139, 0.3973], ["O", 0.8741, 0.9275, 0.626], ["Be", 0.6036, 0.1454, 0.5764], ["O", 0.0708, 0.369, 0.6738], ["O", 0.3157, 0.0366, 0.8303], ["Be", 0.9847, 0.8799, 0.7127], ["O", 0.7422, 0.0559, 0.8482], ["Lu", 0.9615, 0.3245, 0.022], ["O", 0.9697, 0.1175, 0.5449], ["Lu", 0.4041, 0.2826, 0.6186], ["O", 0.2524, 0.1597, 0.6184], ["Lu", 0.1176, 0.0372, 0.9638], ["Lu", 0.8149, 0.4815, 0.832], ["O", 0.6763, 0.8203, 0.9317], ["N", 0.1119, 0.9483, 0.1927]]}, "structure_after_r2scan": {"lattice_angstrom": [[10.942, 0.0, -0.128], [0.0, 11.083, 0.0], [-0.128, 0.0, 11.027]], "sites_fractional": [["Lu", 0.4299, 0.8921, 0.443], ["Be", 0.0665, 0.6286, 0.4262], ["Lu", 0.5809, 0.0841, 0.1463], ["Be", 0.2014, 0.8585, 0.1134], ["Lu", 0.1602, 0.4881, 0.8121], ["O", 0.4617, 0.7129, 0.9254], ["O", 0.1573, 0.6853, 0.5347], ["O", 0.1837, 0.8448, 0.9728], ["Lu", 0.689, 0.3723, 0.5636], ["Lu", 0.8968, 0.1166, 0.7374], ["O", 0.6544, 0.7772, 0.6073], ["Be", 0.5826, 0.6721, 0.2627], ["O", 0.0869, 0.4853, 0.4157], ["N", 0.5343, 0.2318, 0.4761], ["Lu", 0.674, 0.4331, 0.1099], ["Be", 0.271, 0.6915, 0.2694], ["O", 0.9093, 0.7619, 0.0614], ["Be", 0.5346, 0.1002, 0.4092], ["N", 0.2253, 0.9293, 0.4283], ["Lu", 0.4781, 0.5227, 0.8143], ["O", 0.0944, 0.131, 0.7887], ["O", 0.4352, 0.6719, 0.6757], ["O", 0.4907, 0.1721, 0.9701], ["Lu", 0.6691, 0.9519, 0.6783], ["O", 0.156, 0.3154, 0.9135], ["O", 0.4692, 0.9424, 0.0295], ["Lu", 0.8269, 0.6869, 0.5812], ["O", 0.7101, 0.418, 0.3649], ["Lu", 0.4812, 0.3501, 0.3361], ["N", 0.7434, 0.1857, 0.6238], ["O", 0.338, 0.29, 0.2038], ["Lu", 0.419, 0.6101, 0.0874], ["Lu", 0.6333, 0.2191, 0.8397], ["O", 0.3141, 0.7897, 0.1655], ["O", 0.5419, 0.5353, 0.2383], ["O", 0.1142, 0.2086, 0.321], ["O", 0.5856, 0.0094, 0.5094], ["O", 0.3277, 0.4488, 0.7094], ["Be", 0.4287, 0.0114, 0.7307], ["Lu", 0.1091, 0.2532, 0.5186], ["O", 0.2599, 0.5239, 0.9843], ["Lu", 0.3413, 0.5656, 0.5362], ["Lu", 0.9114, 0.453, 0.3325], ["Be", 0.6154, 0.5326, 0.383], ["Be", 0.7916, 0.6513, 0.3299], ["Lu", 0.9271, 0.1083, 0.2391], ["Be", 0.5744, 0.6996, 0.6824], ["Be", 0.3916, 0.0577, 0.9646], ["Lu", 0.8177, 0.941, 0.9851], ["O", 0.3077, 0.3714, 0.457], ["O", 0.3591, 0.9269, 0.6271], ["O", 0.5406, 0.7631, 0.1754], ["O", 0.1334, 0.7146, 0.3138], ["Be", 0.9425, 0.411, 0.6111], ["O", 0.7658, 0.019, 0.1505], ["O", 0.7447, 0.345, 0.9563], ["Be", 0.0674, 0.2728, 0.8025], ["Be", 0.1826, 0.5195, 0.0986], ["O", 0.2716, 0.5585, 0.2101], ["O", 0.1852, 0.6787, 0.7765], ["O", 0.523, 0.4942, 0.4823], ["O", 0.9676, 0.9479, 0.3773], ["Be", 0.539, 0.8556, 0.9267], ["Be", 0.1136, 0.738, 0.6594], ["O", 0.7948, 0.1722, 0.3674], ["Be", 0.8463, 0.1959, 0.5012], ["Be", 0.9375, 0.9873, 0.51], ["N", 0.4602, 0.0358, 0.2955], ["O", 0.6139, 0.2673, 0.2072], ["O", 0.9669, 0.9245, 0.8536], ["O", 0.9139, 0.3315, 0.495], ["Lu", 0.3396, 0.3021, 0.0125], ["O", 0.5715, 0.3727, 0.7295], ["Lu", 0.0327, 0.7351, 0.8998], ["O", 0.6645, 0.6675, 0.3775], ["Be", 0.7383, 0.2772, 0.2903], ["Be", 0.6633, 0.6874, 0.9079], ["N", 0.9151, 0.6634, 0.4039], ["Lu", 0.3296, 0.8098, 0.798], ["Lu", 0.9708, 0.793, 0.2501], ["O", 0.9713, 0.7348, 0.7079], ["O", 0.8105, 0.5915, 0.2033], ["Be", 0.2249, 0.9393, 0.5751], ["O", 0.283, 0.107, 0.0517], ["Be", 0.1097, 0.9482, 0.3424], ["Be", 0.4418, 0.852, 0.1379], ["O", 0.9744, 0.1341, 0.0474], ["Be", 0.2109, 0.775, 0.43], ["N", 0.831, 0.5001, 0.6379], ["Be", 0.2224, 0.1043, 0.7428], ["O", 0.7315, 0.594, 0.9897], ["O", 0.8499, 0.3206, 0.1945], ["O", 0.1273, 0.89, 0.6662], ["O", 0.5126, 0.9079, 0.7949], ["Be", 0.8209, 0.6531, 0.0793], ["O", 0.9848, 0.5427, 0.9022], ["O", 0.5125, 0.1252, 0.7002], ["Lu", 0.1946, 0.3901, 0.2913], ["O", 0.0745, 0.4418, 0.1407], ["O", 0.4926, 0.4442, 0.9996], ["O", 0.6466, 0.6227, 0.7822], ["O", 0.9253, 0.2896, 0.8283], ["Lu", 0.2698, 0.0936, 0.2466], ["O", 0.3478, 0.7128, 0.3984], ["O", 0.8731, 0.9293, 0.6221], ["Be", 0.6034, 0.145, 0.5767], ["O", 0.0702, 0.3684, 0.6761], ["O", 0.3175, 0.0362, 0.8306], ["Be", 0.9834, 0.8799, 0.7089], ["O", 0.744, 0.0568, 0.847], ["Lu", 0.9574, 0.3225, 0.021], ["O", 0.9717, 0.1179, 0.5439], ["Lu", 0.4052, 0.2834, 0.6176], ["O", 0.2525, 0.1637, 0.6225], ["Lu", 0.1177, 0.0348, 0.965], ["Lu", 0.8113, 0.4851, 0.831], ["O", 0.6795, 0.8213, 0.9346], ["N", 0.1102, 0.9489, 0.1905]]}, "run_times": ["r²SCAN and HSE06 on the channel's crystal in our DFT code (4 atoms): 11 s on 16 vCPUs (Intel Xeon).", "melt, quench and vibrations of the glass with PET-MAD, 6 runs (118 atoms): 2,245 to 2,839 s each on 4 vCPUs (AMD EPYC).", "r²SCAN relaxation of the glass in our DFT code, 6 runs (118 atoms): 145 to 430 s each on 16 vCPUs (AMD EPYC, Intel Xeon).", "levels of the glass in our DFT code, once with HSE06 and twice with dielectric-dependent PBE0, 6 runs (118 atoms): 361 to 1,123 s each on 16 vCPUs (AMD EPYC, Intel Xeon).", "melt and quench of the insulator on the channel with PET-MAD, 10 runs (299 atoms): 792 to 2,206 s each on 16 vCPUs (AMD EPYC, Intel Xeon).", "r²SCAN relaxation of the stack in our DFT code, 10 runs (389 atoms): 479 to 1,383 s each on 16 vCPUs (AMD EPYC, Intel Xeon)."]}